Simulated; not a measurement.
{"formula": "Ba2Au3Sn5", "space_group": "C2/c", "property": "Bader charges", "method": {"name": "r²SCAN, with Bader's analysis of the density", "program": "our DFT code", "known_error": "In our tests on over 100 crystals, our DFT code's and VASP's mean charges of an element differed by 0.01 e in the median, and by about 0.3 e at most, in perchlorates, where our DFT code's match a calculation with all the electrons."}, "notes": ["Sites are numbered by element in the order of the structure's list, and are given only where an element's atoms differ by 0.05 e or more.", "A Bader charge is not an oxidation state: in a salt it's usually smaller, and in an alloy it also counts how the atoms share the space.", "Our own script averages the atoms' charges, and gives any maximum of the density on a bond between two like atoms of a non-metal or metalloid to those atoms.", "Electrons between the atoms, as in an electride, count as an atom's unless the density has a maximum there.", "The values leave out spin–orbit coupling."], "values": {"mean_charges_e": {"Ba": 1.31, "Au": -1.01, "Sn": 0.08}, "charges_of_unlike_sites_e": {"Au1": -0.9, "Au2": -1.07, "Sn1": 0.02, "Sn2": 0.24, "Sn3": 0.0, "Sn4": 0.08}, "mean_basin_volumes_Å3": {"Ba": 27.7, "Au": 28.5, "Sn": 26.5}}, "structure": {"cell": {"a": 13.248, "b": 13.773, "c": 6.978, "beta": 120.71}, "sites": [["Ba", "8f", 0.2493, 0.1263, 0.2566], ["Au", "4e", 0, 0.0169, 0.25], ["Au", "8f", 0.1271, 0.3748, 0.1374], ["Sn", "4e", 0, 0.2453, 0.25], ["Sn", "4e", 0, 0.5033, 0.25], ["Sn", "4e", 0, 0.7384, 0.25], ["Sn", "8f", 0.1336, 0.1134, 0.6563]], "relaxed_in": "r²SCAN", "starting_structure": "a calculated one from the Alexandria database"}, "ground_state": {"method": "r²SCAN", "program": "our DFT code", "energy_above_hull_meV_per_atom": 0, "magnetic_order": "none"}, "run_times": {"this_property": ["Our DFT code, r²SCAN single point with Bader charges (20 atoms, 168 k-points): 37 s on 16 vCPUs (AMD EPYC)."]}}